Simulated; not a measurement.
{"property": "core-level binding energies and their shifts (XPS)", "surface": "bare MgO(100)", "species": "CoCp(CO)2 (dicarbonyl(cyclopentadienyl)cobalt), adsorbed whole. 2 of its O are each bonded to 1 Mg of the surface.", "structure_from": "r²SCAN+rVV10 in our DFT code relaxed it, after a search with a learned potential. It's the lowest structure found in which the adsorbate stays whole, and its reactions, which may lead lower, weren't searched for. In that functional it lies at -0.79 eV from the clean slab and the free adsorbate.", "series": ["Core levels after adsorption of CoCp(CO)2 on bare oxides, changing the oxide"], "slab": "The slab was cut from the bulk crystal, with 3 planes, of which the lowest is held. Its back is bare and relaxed. Here its cell has 48 Mg, 50 O, Co, 7 C and 5 H in all, on 1.41 nm², which makes 0.71 of the added species per nm².", "definition": "A binding energy is the energy that takes one electron out of that atom's core shell, with the other electrons relaxed and the nuclei held, as in the main line of an X-ray photoelectron spectrum (XPS). It counts from the clean face's vacuum level, with the substrate's own lines held where they are on the clean face, as spectra are aligned in practice. A measured spectrum counts from the sample's Fermi level, and so lies several eV lower, so it's the distances between the lines here, the substrate's included, that compare with one. A shift is this line less the other, so that a positive one is a higher binding energy. Its initial-state part is the change in the depth of the shell's Kohn–Sham level without a hole, and its final-state part is the rest, which is negative where the hole is better screened. Satellites, multiplets and vibrations are left out.", "method": "Plane-wave PAW DFT in VASP 6.6.1, in r²SCAN, HSE06 and PBEsol, all on that one structure, with a cutoff of 450 eV, real-space projectors, Gaussian smearing of 0.05 eV, the Γ point, and the Coulomb kernel cut off across the vacuum. The PAW files are Mg_GW, O, Co, C and H. Each energy is the difference of two self-consistent total energies, with and without the hole (ΔSCF). The hole is spherical and has no spin, and the rest of the core is frozen. The runs have no spin. The electron leaves the slab. Our own classical correction turns the thin slab, with a hole in every cell, into a thick solid with one hole. It treats the hole as a charge in a layered dielectric (after Komsa and Pasquarello, Phys. Rev. Lett. 110, 095505, 2013), whose permittivity is the slab's own answer to a field in r²SCAN. With a hole the bands' fillings are held, with few or no empty bands, so VASP's warnings of too few bands and of their order are expected. The energy is minimised until a step gains under 3 meV, or for at most 16 steps (twice, if those still gain over 30), in PBEsol from the ground state's orbitals, and then in each other functional from the last one's. That aims at the state which grows out of the ground state, though where the hole pulls an empty level down, electrons can drift into it. Charges are Bader's, from critic2, and count the hole's own. They're only a rough guide to a shift, since a hole makes its atom's basin swell, and the border between two atoms of one element moves easily. So a species' gain of Bader electrons overstates what the hole draws from the slab, most of all where its atom is bonded to the surface. A bond here is a distance within about 0.4 Å of the sum of two covalent radii.", "scale": "The calculation gives only differences, so each functional is made to match one measured line of each element, which no shift depends on: Co 2p3/2 at 778.06 eV from the Fermi level in CoTe₂ (as given by Shelke et al., 2025), with HSE06 made to match r²SCAN on CoCp(CO)2 gas instead; O 1s at 539.9 eV in H2O gas (as given by Ozaki et al., 2016); C 1s at 290.84 eV in CH4 gas (as given by Wang and Chong, 2025); Mg 2p3/2 at 49.5 eV from the Fermi level in magnesium (as given by the X-Ray Data Booklet), with HSE06 made to match r²SCAN on MgCp2 gas instead. ", "known_errors": "Our lab check was on OH, water and small molecules on oxides, half of them on TiO₂. r²SCAN missed 14 measured shifts between two lines of one element in one sample by 0.30 eV on average, or 11% of their mean size (HSE06 by 0.31 eV and PBEsol by 0.29 eV), and by 1.1 at most, and had the right sign in 14 of the 14 of 0.2 eV or more. It missed 4 distances between lines of unlike elements by 0.34 eV on average, or 0.16% (HSE06 by 0.26 eV and PBEsol by 0.53 eV), and by 0.5 at most. That met our own marks. It had no case like this one, with such a species on this sort of substrate, so these values' errors may be larger. A transition metal's own line in a compound is less sure: r²SCAN missed 6 measured shifts of Ti, Cr, Fe and Co between gases by 0.45 eV on average, or 18% (HSE06 by 0.30 eV). The scale of Co and Mg is set in a metallic crystal, and carries over to other materials less well. On such scales r²SCAN's binding energies of gases were off from measurements by -0.1 to +0.1 eV for Sn, -1.2 to -0.3 eV for Ti, -1.1 to -0.3 eV for Cr, +0.3 to +0.4 eV for Fe and +0.2 to +0.9 eV for Co (at most 0.3%), and no other element was tested. A distance between such a line and another element's has that error too, and shifts between like compounds should be surer. On the molecules by which we chose the PAW files, r²SCAN's shifts differed on average from those of all-electron PySCF, whose whole core relaxes, by 0.04 eV for Co (5%; 2 molecules; 0.17 eV in the final-state part alone), 0.03 eV for O (2%; 8 molecules; 0.05 eV in the final-state part alone), 0.05 eV for C (1%; 10 molecules; 0.03 eV in the final-state part alone) and 0.29 eV for Mg (12%; 4 molecules; 0.07 eV in the final-state part alone). In tests on a few insulators and semiconductors, a line moved by 0.03 eV on average and 0.16 at most with the holes twice as far apart, at the same coverage (21 holes, in PBEsol); by 0.03 eV on average and 0.10 at most with a thicker slab (9 holes, in PBEsol); by 0.01 eV on average and 0.08 at most with a finer k-mesh (15 holes, in PBEsol); by 0.03 eV on average and 0.13 at most with a cutoff of 600 eV and exact projectors (9 holes, in r²SCAN). Between our thin slabs of one compound, the distance of the substrate's own lines from each other varies by up to about 0.4 eV (0.7 in SrTiO₃). No shift of a surface species from a free molecule was checked against measurements, and such a one also has the error of the face's vacuum level. The lines are for this coverage, and include the field of the species in the other cells. In three PBEsol tests outside metals, a quarter of the coverage moved a line by 0.14 to 0.37 eV, or 14 to 27% of the species' change to the vacuum level. A line also depends on its structure: bonds 0.02 Å shorter moved one molecule's Hf 4f by 0.22 eV.", "substrate": {"about": "Its own lines are of a hole on one atom near the clean slab's middle, which is only 2 Å under its outermost atoms, moved by their initial-state shifts to the mean of that element's atoms there.", "binding_energy_eV": {"Mg 2p3/2": {"r²SCAN": 53.14, "HSE06": 53.14, "PBEsol": 53.01}, "O 1s": {"r²SCAN": 533.87, "HSE06": 533.69, "PBEsol": 534.04}}, "electronic_permittivity_in_the_slab's_middle_in_r²SCAN": 3.2, "change_of_the_vacuum_level_from_the_clean_face's_in_r²SCAN_eV": -0.61}, "lines": [{"line": "Co 2p3/2", "atom": "Co1", "which_is": "Co in CoCp(CO)2, bonded to 7 C", "atoms_like_it_with_itself": 1, "bond_lengths_ang": {"C": "1.71 to 2.09"}, "height_over_the_clean_face's_outermost_heavy_atom_ang": 3.4, "doubt": "Its energy was slow to settle, probably as electrons drifted into a level that the hole pulls down. So every functional's value may include some or all of that transfer, and a measured line may be split, or lie higher. ", "binding_energy_eV": {"r²SCAN": 786.16, "HSE06": 786.19, "PBEsol": 786.04}, "shifts": [{"from": "free CoCp(CO)2's Co bonded to 7 C", "eV": {"r²SCAN": -0.31, "HSE06": -0.28, "PBEsol": -0.39}, "initial-state_part_in_r²SCAN_eV": 0.7, "final-state_part_in_r²SCAN_eV": -1.01}], "in_r²SCAN": {"bader_charge_without_and_with_the_hole_e": [0.56, 0.47], "species'_gain_of_bader_electrons_with_the_hole": 0.2, "correction_for_the_hole's_images_already_included_eV": 2.33}}, {"line": "O 1s", "atom": "O2", "which_is": "O in CoCp(CO)2, bonded to C, and to Mg of the surface", "atoms_like_it_with_itself": 2, "bond_lengths_ang": {"C": [1.16], "surface Mg": [2.46]}, "height_over_the_clean_face's_outermost_heavy_atom_ang": 2.5, "doubt": "Its energy was slow to settle, probably as electrons drifted into a level that the hole pulls down. So every functional's value may include some or all of that transfer, and a measured line may be split, or lie higher. ", "binding_energy_eV": {"r²SCAN": 538.7, "HSE06": 538.76, "PBEsol": 538.68}, "shifts": [{"from": "the substrate's own line", "eV": {"r²SCAN": 4.83, "HSE06": 5.06, "PBEsol": 4.65}, "initial-state_part_in_r²SCAN_eV": 4.76, "final-state_part_in_r²SCAN_eV": 0.07}, {"from": "free CoCp(CO)2's O bonded to C", "eV": {"r²SCAN": -0.33, "HSE06": -0.35, "PBEsol": -0.4}, "initial-state_part_in_r²SCAN_eV": 0.62, "final-state_part_in_r²SCAN_eV": -0.95}], "in_r²SCAN": {"bader_charge_without_and_with_the_hole_e": [-1.2, -0.72], "species'_gain_of_bader_electrons_with_the_hole": 0.14, "correction_for_the_hole's_images_already_included_eV": 2.33}}, {"line": "C 1s", "atom": "C3", "which_is": "C in CoCp(CO)2, bonded to O and Co", "atoms_like_it_with_itself": 2, "bond_lengths_ang": {"O": [1.16], "Co": [1.71]}, "height_over_the_clean_face's_outermost_heavy_atom_ang": 2.9, "rerun": "So r²SCAN and HSE06 were run again from r²SCAN's own ground state, which stops sooner, with less of that transfer, and those are the values here. Where a transfer is real, the first value may be the better one. PBEsol's correction for the images takes the new dipole too. At first r²SCAN gave 292.38 eV.", "doubt": "Its energy was slow to settle, probably as electrons drifted into a level that the hole pulls down. So every functional's value may include some or all of that transfer, and a measured line may be split, or lie higher. ", "binding_energy_eV": {"r²SCAN": 292.5, "HSE06": 292.89, "PBEsol": 292.47}, "shifts": [{"from": "free CoCp(CO)2's C bonded to O and Co", "eV": {"r²SCAN": -0.32, "HSE06": -0.33, "PBEsol": -0.4}, "initial-state_part_in_r²SCAN_eV": 0.7, "final-state_part_in_r²SCAN_eV": -1.02}], "in_r²SCAN": {"bader_charge_without_and_with_the_hole_e": [0.96, 0.37], "species'_gain_of_bader_electrons_with_the_hole": 0.15, "correction_for_the_hole's_images_already_included_eV": 2.35}}, {"line": "C 1s", "atom": "C4", "which_is": "C in CoCp(CO)2, bonded to H, 2 C and Co", "atoms_like_it_with_itself": 5, "bond_lengths_ang": {"H": [1.08], "C": [1.4, 1.44], "Co": [2.09]}, "height_over_the_clean_face's_outermost_heavy_atom_ang": 5.1, "doubt": "Its energy was slow to settle, probably as electrons drifted into a level that the hole pulls down. So every functional's value may include some or all of that transfer, and a measured line may be split, or lie higher. ", "binding_energy_eV": {"r²SCAN": 290.54, "HSE06": 290.51, "PBEsol": 290.58}, "shifts": [{"from": "free CoCp(CO)2's C bonded to H, 2 C and Co (the one at 290.84 eV in r²SCAN, 1.40, 1.44 and 2.09 Å from its heavy neighbours)", "eV": {"r²SCAN": -0.3, "HSE06": -0.3, "PBEsol": -0.37}, "initial-state_part_in_r²SCAN_eV": 0.53, "final-state_part_in_r²SCAN_eV": -0.83}], "in_r²SCAN": {"bader_charge_without_and_with_the_hole_e": [-0.03, -1.21], "species'_gain_of_bader_electrons_with_the_hole": 0.12, "range_of_the_like_atoms'_initial-state_shifts_from_this_one_eV": [-0.36, 0.07], "correction_for_the_hole's_images_already_included_eV": 2.46}}, {"line": "Mg 2p3/2", "atom": "Mg5", "which_is": "surface Mg bonded to 5 O, and to O of the species", "atoms_like_it_with_itself": 2, "bond_lengths_ang": {"O": [2.1, 2.1, 2.11, 2.12, 2.12], "species O": [2.46]}, "height_over_the_clean_face's_outermost_heavy_atom_ang": 0.0, "binding_energy_eV": {"r²SCAN": 53.77, "HSE06": 53.84, "PBEsol": 53.64}, "shifts": [{"from": "the substrate's own line", "eV": {"r²SCAN": 0.62, "HSE06": 0.69, "PBEsol": 0.63}, "initial-state_part_in_r²SCAN_eV": 0.46, "final-state_part_in_r²SCAN_eV": 0.16}], "in_r²SCAN": {"bader_charge_without_and_with_the_hole_e": [1.68, 2.28], "correction_for_the_hole's_images_already_included_eV": 2.0}}], "agreement_of_the_functionals": {"shifts_whose_sign_they_agree_on": 6, "shifts_whose_sign_they_disagree_on": 0, "their_mean_span": "0.14 eV, or 12% of the shifts' mean size"}, "clean_face's_top_atoms'_binding_energies_in_r²SCAN_eV": ["O bonded to 5 Mg, 0.0 Å deep: 533.71", "Mg bonded to 5 O, 0.0 Å deep: 53.87"], "structure": {"about": "In Å, with z along the outward normal. The atoms with lines are numbered, and the rest of the species and the slab's nearest atoms follow.", "cell_ang": [[11.866, 0.0, 0.0], [0.0, 11.866, 0.0], [0.0, 0.0, 21.0]], "atoms": ["Co1 0.00 0.00 0.00", "O2 -0.20 2.68 -0.98", "C3 -0.13 1.60 -0.58", "C4 -1.24 -0.19 1.67", "Mg5 2.77 -0.24 -3.44", "C -1.45 -1.48 -0.26", "C -0.35 -1.96 0.51", "C -0.24 -1.18 1.71", "C -1.98 -0.36 0.44", "H -1.75 -1.82 -1.24", "H 0.30 -2.77 0.23", "H 0.50 -1.31 2.48", "H -1.41 0.58 2.41", "H -2.79 0.26 0.11", "C 1.60 -0.14 -0.58", "O 2.68 -0.23 -0.98", "O 4.25 -1.72 -3.45", "O 4.25 1.25 -3.45", "O 1.28 1.25 -3.44", "O 2.76 -0.24 -5.56", "O 1.27 -1.73 -3.44", "O -1.70 -1.73 -3.44", "Mg -0.21 2.74 -3.44", "Mg 5.72 -0.23 -3.48", "Mg 4.24 -1.72 -5.56", "Mg 4.24 1.25 -5.56", "Mg -0.21 -0.23 -3.46", "Mg 2.76 -3.20 -3.49", "Mg 2.76 2.73 -3.49", "Mg 1.28 -1.71 -5.56", "Mg 1.27 1.25 -5.55", "Mg -3.18 -3.21 -3.50", "Mg -0.20 -3.21 -3.50", "Mg -3.18 -0.23 -3.50", "O -1.70 1.24 -3.44", "O 1.28 4.22 -3.45", "O -1.70 4.22 -3.45"]}, "run_times": ["the ground state of a slab in VASP, in PBEsol and then r²SCAN and then HSE06, with its answer to a field (111 atoms): 1,117 s on 16 vCPUs (Intel Xeon).", "a core hole of a slab in VASP, in PBEsol and then r²SCAN and then HSE06, 5 runs (111 atoms): 478 to 647 s each on 16 vCPUs (AMD EPYC, Intel Xeon).", "a core hole of a slab in VASP, in r²SCAN and then HSE06 (111 atoms): 689 s on 16 vCPUs (AMD EPYC)."]}